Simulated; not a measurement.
{"formula": "C6H12O12·2H2O", "space_group": "P-1", "property": "electric field gradients and quadrupole couplings", "method": {"name": "r²SCAN+rVV10", "program": "dft", "known_error": "In our tests on 74 crystals, 83 quadrupole couplings of various elements lay typically 10% from the measured ones, and within 25% four times in five, though small ones can be far off."}, "notes": ["The gradients are for atoms at rest. Vzz is the tensor's principal value of largest size. A coupling is the size of eQVzz/h, for the isotope's tabulated quadrupole moment Q (Stone, IAEA, INDC(NDS)-0833, 2021). A site's number counts its element's sites in the structure's order.", "Our tests had no ²H. Where water or a CH₃, NH₃ or NH₄ group turns, a measured coupling is an average, and can be far smaller.", "The remaining notes are on the crystal's structure and ground state.", "In a crystal of molecules, the gap in r²SCAN+rVV10 was typically 35 to 45% narrower than by G₀W₀ in our tests."], "caution": "Some of these results are doubtful; see the notes after them.", "structure": {"cell": {"a": 6.104, "b": 6.85, "c": 7.21, "alpha": 100.69, "beta": 100.41, "gamma": 114.72}, "sites": [["C", "2i", 0.1275, 0.0903, 0.3487], ["C", "2i", 0.1631, 0.0426, 0.6993], ["C", "2i", 0.2503, 0.2082, 0.5735], ["H", "2i", 0.2292, 0.749, 0.8653], ["H", "2i", 0.1593, 0.7715, 0.5471], ["H", "2i", 0.1828, 0.1971, 0.1188], ["H", "2i", 0.2007, 0.4245, 0.7591], ["H", "2i", 0.1821, 0.7053, 0.0621], ["H", "2i", 0.3976, 1.0132, 0.331], ["H", "2i", 0.4483, 0.2304, 0.938], ["H", "2i", 0.4052, 0.5454, 0.3604], ["O", "2i", 0.1822, 0.3783, 0.6179], ["O", "2i", 0.1903, 0.2608, 0.2549], ["O", "2i", 0.2129, 0.9395, 0.2832], ["O", "2i", 0.2515, 0.6665, 0.9585], ["O", "2i", 0.2599, 0.1661, 0.8965], ["O", "2i", 0.2632, 0.8895, 0.6718], ["O", "2i", 0.4891, 0.7089, 0.3835]], "relaxed_in": "r²SCAN+rVV10", "starting_structure": "a measured one from the Crystallography Open Database"}, "values": {"sites": {"C1": {"Vzz_1e21_V_per_m2": -3.15, "asymmetry": 0.89}, "C2": {"Vzz_1e21_V_per_m2": -3.24, "asymmetry": 0.82}, "C3": {"Vzz_1e21_V_per_m2": -2.9, "asymmetry": 0.94}, "H1": {"Vzz_1e21_V_per_m2": 3.45, "asymmetry": 0.12, "isotope": "2H", "quadrupole_coupling_size_MHz": 0.239, "highest_NQR_line_MHz": 0.186}, "H2": {"Vzz_1e21_V_per_m2": 3.52, "asymmetry": 0.16, "isotope": "2H", "quadrupole_coupling_size_MHz": 0.244, "highest_NQR_line_MHz": 0.192}, "H3": {"Vzz_1e21_V_per_m2": 3.35, "asymmetry": 0.14, "isotope": "2H", "quadrupole_coupling_size_MHz": 0.231, "highest_NQR_line_MHz": 0.182}, "H4": {"Vzz_1e21_V_per_m2": 3.49, "asymmetry": 0.13, "isotope": "2H", "quadrupole_coupling_size_MHz": 0.241, "highest_NQR_line_MHz": 0.189}, "H5": {"Vzz_1e21_V_per_m2": 3.89, "asymmetry": 0.09, "isotope": "2H", "quadrupole_coupling_size_MHz": 0.269, "highest_NQR_line_MHz": 0.208}, "H6": {"Vzz_1e21_V_per_m2": 3.44, "asymmetry": 0.14, "isotope": "2H", "quadrupole_coupling_size_MHz": 0.238, "highest_NQR_line_MHz": 0.187}, "H7": {"Vzz_1e21_V_per_m2": 2.52, "asymmetry": 0.2, "isotope": "2H", "quadrupole_coupling_size_MHz": 0.174, "highest_NQR_line_MHz": 0.139}, "H8": {"Vzz_1e21_V_per_m2": 3.34, "asymmetry": 0.14, "isotope": "2H", "quadrupole_coupling_size_MHz": 0.231, "highest_NQR_line_MHz": 0.181}, "O1": {"Vzz_1e21_V_per_m2": 15.7, "asymmetry": 0.94, "Vzz_axis": "at 46° to the line to its nearest atom, an H", "isotope": "17O", "quadrupole_coupling_size_MHz": 9.74, "highest_NQR_line_MHz": 2.6}, "O2": {"Vzz_1e21_V_per_m2": 15.7, "asymmetry": 1.0, "isotope": "17O", "quadrupole_coupling_size_MHz": 9.73, "highest_NQR_line_MHz": 2.58}, "O3": {"Vzz_1e21_V_per_m2": 16.0, "asymmetry": 0.99, "isotope": "17O", "quadrupole_coupling_size_MHz": 9.88, "highest_NQR_line_MHz": 2.62}, "O4": {"Vzz_1e21_V_per_m2": -13.0, "asymmetry": 0.84, "Vzz_axis": "at 87° to the line to its nearest atom, an H", "isotope": "17O", "quadrupole_coupling_size_MHz": 8.04, "highest_NQR_line_MHz": 2.18}, "O5": {"Vzz_1e21_V_per_m2": 15.5, "asymmetry": 0.93, "Vzz_axis": "at 50° to the line to its nearest atom, an H", "isotope": "17O", "quadrupole_coupling_size_MHz": 9.59, "highest_NQR_line_MHz": 2.57}, "O6": {"Vzz_1e21_V_per_m2": -16.0, "asymmetry": 0.89, "Vzz_axis": "at 89° to the line to its nearest atom, an H", "isotope": "17O", "quadrupole_coupling_size_MHz": 9.92, "highest_NQR_line_MHz": 2.67}, "O7": {"Vzz_1e21_V_per_m2": 16.3, "asymmetry": 0.84, "Vzz_axis": "at 45° to the line to its nearest atom, an H", "isotope": "17O", "quadrupole_coupling_size_MHz": 10.1, "highest_NQR_line_MHz": 2.74}}}, "ground_state": {"method": "r²SCAN+rVV10", "program": "dft", "energy_above_hull_meV_per_atom": 124, "magnetic_order": "none"}, "notes_on_the_results": {"notes": ["By Löwdin's projections, O3's p orbital along the axis of Vzz holds 1.33 electrons, and the two across it 1.78 each on average; O6's p orbital along the axis of Vzz holds 1.88 electrons, and the two across it 1.49 each on average; O7's p orbital along the axis of Vzz holds 1.32 electrons, and the two across it 1.80 each on average. These counts move charge from anions to cations, so they compare only between sites with like neighbours, and to about 0.03 electron. In our tests such counts followed large changes of a gradient, but not always those of about 10%.", "Where the asymmetry is near 1, Vzz's sign and axis say little."]}, "run_times": {"this_property": ["r²SCAN+rVV10 single point with electric field gradients (36 atoms, 180 k-points): 15 s on 16 vCPUs (AMD EPYC).", "r²SCAN+rVV10 single point (36 atoms, 180 k-points): 24 s on 16 vCPUs (Intel Xeon).", "Together these used 10 vCPU-minutes."]}}